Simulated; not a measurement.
{"formula": "Li4LaCu3F12", "space_group": "Im-3", "property": "optical response and colour of a metal", "method": {"name": "r²SCAN+U (U = 3 eV on Cu)", "program": "dft", "known_error": "In our tests on 21 metals, its reflectance near 633 nm missed the measured one by 4 percentage points in the median, but by 19 to 28 in copper, TiN and AuAl₂, and in an earlier test by 38 in VN."}, "notes": ["The spectrum is that of independent particles, without local fields or spin–orbit coupling. The free electrons' damping isn't calculated, but taken as 0.1 eV. The transitions between bands are smeared by 0.1 eV, and their lifetimes, which would smooth peaks and dips, are left out.", "A reflectance is a flat surface's at normal incidence, and the colour is that of its mirror reflection in daylight. They and ε are means over polarisations. The film is free-standing and has that mean ε, and the sunlight is AM1.5G. The sphere is far smaller than the wavelength, and a value for a range is a mean over photon energy.", "These are the figures of the magnetic order that is given, and can change much with that order. The plasma energy and colour can be far off if the moments are false. r²SCAN+U misplaces the f levels of La, so the transitions from or to them are unreliable.", "The lowest plasmon is taken as the first energy at which ε₁ rises through zero with an ε₂ under 2, or under 5 if that zero is sharp. The strongest peak of energy loss can lie far higher. Over 8 eV ε₁ often grazes zero, so the plasmon can be many eV wide, and another zero could have counted. Its energy hasn't been tested against measurement.", "The remaining notes are on the crystal's structure and ground state.", "r²SCAN+U can choose the wrong magnetic order, or give one to a crystal that really has none."], "caution": "The crystal's structure or ground state is in some doubt; see the notes after the results.", "values": {"unscreened_plasma_energy_of_free_electrons_eV": 0.15, "lowest_plasmon_eV": 22.53, "interband_onset_eV": 7.65, "reflectance_percent": {"450 nm": 6, "550 nm": 6, "633 nm": 6, "650 nm": 6}, "permittivity_at_633_nm": {"ε1": 2.7, "ε2": 0.0}, "interband_ε2": {"0.5 eV": 0.0, "0.75 eV": 0.0, "1 eV": 0.0, "1.25 eV": 0.0, "1.5 eV": 0.0, "2 eV": 0.0, "3 eV": 0.05, "5 eV": 0.63}, "colour_CIELAB": {"L*": 29, "a*": 0, "b*": -1, "C*": 1}, "sunlight_absorbed_by_an_opaque_piece_percent": 94, "daylight_through_a_10_nm_film_percent": 99, "absorption_of_a_small_sphere_in_water_um2_per_um3": {"400 to 700 nm": 0.1, "700 to 1350 nm": 0.0}, "mean_interband_ε2_from_800_to_2500_nm": 0.0}, "structure": {"cell": {"a": 7.427}, "sites": [["Li", "8c", 0.25, 0.25, 0.25], ["La", "2a", 0, 0, 0], ["Cu", "6b", 0, 0.5, 0.5], ["F", "24g", 0, 0.1744, 0.2994]], "relaxed_in": "r²SCAN+U (U = 3 eV on Cu)", "starting_structure": "a calculated one from the Alexandria database"}, "ground_state": {"method": "r²SCAN+U", "program": "dft", "energy_above_hull_meV_per_atom": 37, "magnetic_order": "ferromagnetic", "kind_of_order_is_decided_in_this_method": false}, "notes_on_the_results": {"notes": ["With the transitions between bands, the lowest plasmon lies at 22.53 eV, where the mean ε₁ rises through zero and ε₂, with the free electrons' part, is 2.7. With such a loss a zero counts only if its width is under a fifth of its energy, and this one's width is 0.93 eV.", "Up to 8 eV, the mean ε₂ of the transitions between bands has local peaks of 0.96 at 4.8 eV and 0.82 at 5.4 eV. It first reaches 1 at 7.65 eV. A clear window, in which it stays under 1 just above the plasmon, is looked for only where the plasmon lies under 5 eV.", "Between 0.5 and 5 eV, a small sphere of it in water absorbs with its most prominent peak at 4.88 eV, where its cross-section for each volume is 11 μm² per μm³ and ε is 3.0 + 0.93i. The sphere's plasmon needs ε₁ near −3.5 and a small ε₂.", "The remaining notes are on the crystal's structure and ground state.", "The lowest calculated mixture of competing phases rests on the fitted energy of Cu, with which that metal's compounds are usually off by 0.1 eV for each of its atoms, and seldom by over 0.3. Alloys and other metal-rich compounds of Cu are left out in r²SCAN+U, and one of them might lower the mixture.", "The magnetic order is undecided, since the lowest states are too close to rank with confidence.", "The ground state's Fermi level lies less than 0.1 eV above a gap of about 2.9 eV, with 1 electron between them for every 20 atoms, and less than 0.1 eV below a gap of about 2.7 eV, with 2 holes between them for every 20 atoms. A functional without exact exchange, or a high symmetry, can spread out a carrier that the real crystal traps.", "The crystal comes out as a metal with its U, which suits insulators: a U favours moments, and an order of charges or orbitals that would open a gap can be missed."]}, "run_times": {"this_property": ["r²SCAN+U single point with independent-particle optics (20 atoms, 8×8×8 k-mesh, 164 bands, k·p interpolation between the k-points, spin-polarised): 53 s on 16 vCPUs (Intel Xeon)."]}}